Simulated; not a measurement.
{"formula": "TiRuP", "space_group": "P-62m", "property": "vacancy", "of": {"defect": "P vacancy", "site": ["P", "1a", 0, 0, 0], "charge": 0}, "method": {"name": "r²SCAN supercell, relaxed in a fixed cell", "program": "dft", "known_error": "In 25 pure metals the vacancy's energy was 0.3 eV from the measured one on average and up to 1.1 eV off; no alloy or metallic compound was checked, and of magnetic compounds only two oxides, whose O vacancies were 0.3 and 0.9 eV too high."}, "notes": ["It is in a supercell of 54 atoms that repeats every 9.6 Å.", "In the compound the chemical potential of P is at most its element's, and wherever it is lower, the vacancy costs less by as much.", "An element's sites are numbered in the order in which the structure lists them.", "The remaining notes are on the crystal's structure and ground state.", "A real form can lie above another if it is made at high pressure or temperature. DFT can also misrank two forms, as r²SCAN puts rutile above anatase, and hcp Co above bcc."], "caution": "The crystal's structure or ground state is in some doubt; see the notes after the results.", "structure": {"cell": {"a": 6.223, "c": 3.663}, "sites": [["Ti", "3f", 0.4173, 0, 0], ["Ru", "3g", 0.7489, 0, 0.5], ["P", "1a", 0, 0, 0], ["P", "2d", "1/3", "2/3", 0.5]], "relaxed_in": "r²SCAN", "starting_structure": "a calculated one from the Materials Project"}, "values": {"formation_energy_with_its_atom_put_in_its_element_eV": 2.62, "the_same_with_no_atom_moved_eV": 3.25, "element_as": "black P (space group Cmce; measured enthalpies usually start from red P or else from white P, which lies higher)", "change_of_net_moment_muB": 0.0}, "ground_state": {"method": "r²SCAN", "program": "dft", "energy_above_hull_meV_per_atom": 12, "magnetic_order": "none"}, "notes_on_the_results": {"notes": ["Of the sites that DFT relaxed, the cheapest is P1.", "Relaxing moves the nearest atoms: 6 Ru by 0.17 Å inwards; 3 Ti by 0.05 Å inwards. The distances that shorten by 0.4 Å or more, to under 3.6 Å, are 3 Ru–Ru from 3.66 to 3.23 Å.", "A learned potential (PET-OMat) gave DFT its first guess, and found no other low minimum by pushing the atoms around this vacancy. A further site was relaxed only with that potential, which puts P2 higher, though it can misrank them.", "The remaining notes are on the crystal's structure and ground state.", "The crystal lies 12 meV per atom above another structure of this formula, one built by analogy with a form of TiFeP, in space group Pnma."]}, "run_times": {"this_property": ["The learned potential PET-OMat, relaxations of a supercell with a vacancy (53 atoms, 2 defect positions): 30 s on 16 vCPUs (AMD EPYC).", "r²SCAN relaxation in a fixed cell, 2 runs (3×3×3 k-mesh, 5 steps): 26 s (53 atoms) and 46 s (54 atoms) on 16 vCPUs (AMD EPYC).", "r²SCAN single point, 4 runs (53 atoms): from 14 s (3×3×3 k-mesh) to 67 s (243 k-points) on 16 vCPUs (AMD EPYC), summing to 2.7 min.", "r²SCAN single point, 2 runs (9 atoms): 9 s (162 k-points) and 23 s (1,458 k-points) on 4 vCPUs (AMD EPYC).", "Together these used 73 vCPU-minutes.", "Its runs, timed or not, include those on the perfect crystal, but not any shared ones behind its element's energy."]}}